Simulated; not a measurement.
{"formula": "CaTi2Sb2O", "space_group": "P4/mmm", "property": "orbital make-up of the electronic states", "method": {"name": "r²SCAN, with Löwdin's projections of the states", "program": "our DFT code", "known_error": "In our tests on 61 crystals, our DFT code and VASP agreed within 0.05 eV on a centre and 1 point on a share nine times in ten, but another choice of orbitals often changes a share by 10 to 60% of itself, and typically moves a centre by 0.1 eV, or by 0.3 for an early metal's d and 0.7 for a metal's p."}, "notes": ["Our DFT code projects the states on free atoms' orbitals, made orthogonal by Löwdin's method, and our own script averages over energy, so counts and shares are approximate.", "A shell's centre is the mean energy of the middle 80% of its filled states, over all its element's atoms, and its marks are the means around their 10% and 90% points. Its count includes its share of the bonds, so a formally empty shell has one too.", "What a shell has below the lowest energy that is counted, as in the 2s bands of N, O and F, is left out, so its count can be short.", "Energies are from the Fermi level, and states are counted down to −12 eV, or −17 for Sb 5s. A shell may have gaps between its marks, so its centre is a mean and needn't be a level. Weight in a distant band can pull a mark far out, and the centre too.", "Densities of states are of both spins, and are converged to about 5%, except beside narrow peaks and in dips. Those at the Fermi level are averaged over about 0.1 eV, so beside a steep edge they take in its tail.", "The rest of the states lies in shells that aren't named, such as most elements' outer s, or in no orbital, as between the atoms. Most metals' empty p shells aren't projected on, so their neighbours' counts and shares take in part of that weight.", "The empty d shell of Ca is projected on for the shares, and not for the counts.", "The d shell of Ca is wide enough to take in part of the neighbours' states, so its weight at the Fermi level can be too high.", "These states are calculated without spin–orbit coupling, which would split Sb 5p.", "The remaining notes are on the crystal's structure and ground state.", "r²SCAN can give a metal moments that are too large, or that the real one lacks, and can choose the wrong order."], "caution": "The crystal's structure or ground state is in some doubt; see the notes after the results.", "values": {"filled_shells": {"Ti 3d": {"electrons_per_atom": 2.7, "centre_eV": -2.53, "lower_mark_eV": -7.0, "upper_mark_eV": -0.3}, "Sb 5s": {"electrons_per_atom": 1.7, "centre_eV": -9.63, "lower_mark_eV": -10.4, "upper_mark_eV": -6.1}, "Sb 5p": {"electrons_per_atom": 4.2, "centre_eV": -2.78, "lower_mark_eV": -4.6, "upper_mark_eV": -1.0}, "O 2p": {"electrons_per_atom": 4.9, "centre_eV": -6.34, "lower_mark_eV": -7.5, "upper_mark_eV": -4.8}}, "states_at_the_fermi_level_per_eV_per_atom": 0.16, "mean_states_per_eV_per_atom_in_ranges_from_the_fermi_level": {"−1.5 to 0 eV": 0.4, "−0.3 to 0 eV": 0.35, "0 to 0.3 eV": 0.32, "0 to 1.5 eV": 0.85}, "shares_at_the_fermi_level_percent": {"Ti 3d": 53, "Sb 5p": 35, "Ca 3d": 5, "O 2p": 2, "Sb 5s": 1, "the rest": 4}, "states_at_the_fermi_level_per_eV_per_atom_of_its_element": {"Ca 3d": 0.045, "Ti 3d": 0.25, "Sb 5s": 0.005, "Sb 5p": 0.16, "O 2p": 0.019}}, "structure": {"cell": {"a": 4.056, "c": 7.747}, "sites": [["Ca", "1a", 0, 0, 0], ["Ti", "2e", 0, 0.5, 0.5], ["Sb", "2h", 0.5, 0.5, 0.2357], ["O", "1b", 0, 0, 0.5]], "relaxed_in": "r²SCAN", "starting_structure": "a calculated one, made by putting other elements into a structure from the Materials Project or the Crystallography Open Database and relaxing it with the learned potential PET-OMat"}, "ground_state": {"method": "r²SCAN", "program": "our DFT code", "energy_above_hull_meV_per_atom": 49, "magnetic_order": "antiferromagnetic"}, "notes_on_the_results": {"notes": ["Within 1.5 eV of the Fermi level the density of states, per eV and atom and averaged over about 0.1 eV, is highest (1.23) at +1.15 eV. Within 1.5 eV of the Fermi level it is lowest (0.16) at the Fermi level.", "The remaining notes are on the crystal's structure and ground state.", "In its magnetic order, a distortion shifts atoms by up to 0.03 Å, which is averaged out in the structure that is given.", "The ground state's bands, in r²SCAN, touch or overlap only slightly, and that functional can close a real gap."]}, "run_times": {"this_property": ["Our DFT code, r²SCAN single point with density of states, 2 runs (24 atoms, 5×5×5 k-mesh, 9×9×9 k-mesh for the density of states, spin-polarised): 78 to 80 s each on 16 vCPUs (AMD EPYC).", "Of these, the runs added for the analysis of the shells (methods run: r²SCAN) used 21 vCPU-minutes.", "Of these, the runs added for the analysis of the Fermi level (methods run: r²SCAN) used 21 vCPU-minutes.", "A calculation may also rest on runs that weren't added for it."]}}